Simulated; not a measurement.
{"formula": "LaMgPt2", "space_group": "R-3m", "property": "electric field gradients and quadrupole couplings", "method": {"name": "r²SCAN", "program": "dft", "known_error": "These runs use's own PAW data, which differ from the ground state's."}, "notes": ["The gradients are for atoms at rest. Vzz is the tensor's principal value of largest size. A coupling is the size of eQVzz/h, for the isotope's tabulated quadrupole moment Q (Stone, IAEA, INDC(NDS)-0833, 2021).", "Spin–orbit coupling is left out, which can move the gradients at and beside Pt. In our tests it moved some heavy elements' by next to nothing, and Bi's in Bi₂Se₃ by over half.", "We haven't compared a gradient at Pt with measurement, so the known error doesn't cover it."], "caution": "Some of these results are doubtful; see the notes after them.", "values": {"sites": {"La": {"Vzz_1e21_V_per_m2": -6.42, "asymmetry": 0.0, "isotope": "139La", "quadrupole_coupling_size_MHz": 32.0, "highest_NQR_line_MHz": 6.85}, "Mg": {"Vzz_1e21_V_per_m2": 2.55, "asymmetry": 0.0, "isotope": "25Mg", "quadrupole_coupling_size_MHz": 12.3, "highest_NQR_line_MHz": 3.68}, "Pt": {"Vzz_1e21_V_per_m2": 12.9, "asymmetry": 0.0, "Vzz_axis": "along c"}}}, "structure": {"cell": {"a": 4.479, "c": 14.898}, "sites": [["La", "3a", 0, 0, 0], ["Mg", "3b", 0, 0, 0.5], ["Pt", "6c", 0, 0, 0.2134]], "relaxed_in": "r²SCAN", "starting_structure": "a calculated one from the Alexandria database"}, "ground_state": {"method": "r²SCAN", "program": "dft", "energy_above_hull_meV_per_atom": 39, "magnetic_order": "none"}, "notes_on_the_results": {"notes": ["By Löwdin's projections in the DFT code, Pt's d orbitals hold 9.25 electrons, and dxy + dx²−y² − (dxz + dyz)/2 − dz² is 0.00, with z along the axis of Vzz. These counts move charge from anions to cations, so they compare only between sites with like neighbours, and to about 0.03 electron. A positive imbalance makes Vzz more positive, but uneven p orbitals, which aren't counted, often outweigh it.", "The gradient at Pt is what is left of large parts that cancel.", "At La and Mg, a coarser mesh of k-points may change the gradient by up to a quarter, or by 0.04 × 10²¹ V/m² where it is small."]}, "run_times": {"this_property": ["r²SCAN single point with electric field gradients (4 atoms, 12,800 k-points): 99 s on 4 vCPUs (Intel Xeon).", "r²SCAN single point with electric field gradients on a coarser k-mesh as a check (4 atoms, 5,488 k-points): 92 s on 4 vCPUs (Intel Xeon).", "r²SCAN single point (4 atoms, 2,700 k-points): 25 s on 4 vCPUs (AMD EPYC).", "Together these used 14 vCPU-minutes."]}}